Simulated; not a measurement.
{"formula": "RbHfF5", "space_group": "Cmce", "property": "orbital make-up of the electronic states", "method": {"name": "r²SCAN, with Löwdin's projections of the states", "program": "our DFT code", "known_error": "In our tests on 61 crystals, our DFT code and VASP agreed within 0.05 eV on a centre and 1 point on a share nine times in ten, but another choice of orbitals often changes a share by 10 to 60% of itself, and typically moves a centre by 0.1 eV, or by 0.3 for an early metal's d and 0.7 for a metal's p."}, "notes": ["Our DFT code projects the states on free atoms' orbitals, made orthogonal by Löwdin's method, and our own script averages over energy, so counts and shares are approximate.", "A shell's centre is the mean energy of the middle 80% of its filled states, over all its element's atoms, and its marks are the means around their 10% and 90% points. Its count includes its share of the bonds, so a formally empty shell has one too.", "What a shell has below the lowest energy that is counted, as in the 2s bands of N, O and F, is left out, so its count can be short.", "Energies are from the valence-band top, and states are counted down to −12 eV, or −17 for Rb 4p. A shell may have gaps between its marks, so its centre is a mean and needn't be a level. Weight in a distant band can pull a mark far out, and the centre too.", "The shares of the highest filled and the lowest empty state are means over any states that are degenerate with them. Those within 0.3 eV can differ, since a flatter band nearby can outweigh that state.", "The rest of the states lies in shells that aren't named, such as most elements' outer s, or in no orbital, as between the atoms. Most metals' empty p shells aren't projected on, so their neighbours' counts and shares take in part of that weight.", "These states are calculated without spin–orbit coupling, which would split Hf 5d and Rb 4p.", "The remaining notes are on the crystal's structure and ground state.", "The gap of a halide in r²SCAN is typically 25 to 35% too narrow, by our tests."], "values": {"filled_shells": {"Rb 4p": {"electrons_per_atom": 6.0, "centre_eV": -6.61, "lower_mark_eV": -6.7, "upper_mark_eV": -6.4}, "Hf 5d": {"electrons_per_atom": 1.4, "centre_eV": -2.79, "lower_mark_eV": -4.0, "upper_mark_eV": -1.2}, "F 2p": {"electrons_per_atom": 5.6, "centre_eV": -1.45, "lower_mark_eV": -3.4, "upper_mark_eV": -0.2}}, "shares_within_0.3_eV_of_the_valence_band_top_percent": {"F 2p": 98, "Hf 5d": 1, "the rest": 1}, "shares_within_0.3_eV_of_the_conduction_band_bottom_percent": {"Hf 5d": 85, "F 2p": 12, "the rest": 2}, "shares_of_the_highest_filled_state_percent": {"F 2p": 99, "the rest": 1}, "shares_of_the_lowest_empty_state_percent": {"Hf 5d": 87, "F 2p": 11, "the rest": 1}}, "structure": {"cell": {"a": 13.326, "b": 7.921, "c": 7.917}, "sites": [["Rb", "8d", 0.2033, 0, 0], ["Hf", "8f", 0, 0.1621, 0.3385], ["F", "8d", 0.4121, 0, 0], ["F", "8f", 0, 0.063, 0.7907], ["F", "8f", 0, 0.2096, 0.0643], ["F", "16g", 0.1443, 0.2142, 0.2895]], "relaxed_in": "r²SCAN", "starting_structure": "a measured one from the Crystallography Open Database"}, "ground_state": {"method": "r²SCAN", "program": "our DFT code", "energy_above_hull_meV_per_atom": 0, "magnetic_order": "none"}, "notes_on_the_results": {"notes": ["The highest energy at which Rb 4p holds most of the states is −6.41 eV, and the next band begins 1.65 eV above that.", "The remaining notes are on the crystal's structure and ground state.", "The crystal's relaxation began in space group P2_1/c with 28 atoms in the primitive cell, and ended within 0.03 Å of the higher symmetry of space group Cmce."]}, "run_times": {"this_property": ["Our DFT code, r²SCAN single point with density of states (28 atoms, 4×4×4 k-mesh, 448-point k-mesh for the density of states): 76 s on 16 vCPUs (AMD EPYC)."]}}